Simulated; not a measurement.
{"formula": "SrCaB5O9Cl·H2O", "space_group": "P1", "property": "band gap under pressure", "method": {"name": "r²SCAN, from cells of slightly less and more volume with the shape and atoms relaxed, at 0 K", "program": "dft", "known_error": "In our tests of r²SCAN on nine mostly stiff crystals without moments, the gap's dE/d ln V was on average 1.0 eV from the measured one and its dE/dP 7 meV per GPa, though a soft crystal's error per GPa can be many times that."}, "notes": ["The remaining notes are on the crystal's structure and ground state.", "The gap in r²SCAN is typically 20 to 30% too narrow, by our tests."], "caution": "The crystal's structure or ground state is in some doubt; see the notes after the results.", "values": {"gap_slope_with_pressure_meV_per_GPa": 67.8, "gap_slope_with_log_volume_eV": -5.57, "least_direct_gap_slope_with_log_volume_eV": -5.35, "hydrostatic_bulk_modulus_GPa": 82.1}, "structure": {"cell": {"a": 6.384, "b": 6.464, "c": 6.621, "alpha": 75.85, "beta": 60.99, "gamma": 60.75}, "sites": [["Sr", "1a", 0.0281, -0.0275, -0.0132], ["Ca", "1a", 0.8871, 0.4576, 0.4484], ["H", "1a", -0.1093, 0.5753, 0.9981], ["H", "1a", 0.1861, 0.4042, 0.9389], ["B", "1a", 0.3522, 0.9789, 0.3301], ["B", "1a", 0.3779, 0.5693, 0.439], ["B", "1a", 0.4911, 0.1296, 0.5397], ["B", "1a", 0.5918, 0.0258, 0.8785], ["B", "1a", 0.9554, 0.8992, 0.4814], ["O", "1a", 0.0365, 0.5427, 0.0333], ["O", "1a", 0.1063, 0.0323, 0.3193], ["O", "1a", 0.1312, 0.6404, 0.4551], ["O", "1a", 0.2855, 0.1394, 0.497], ["O", "1a", 0.3972, 0.109, 0.8036], ["O", "1a", 0.4733, 0.7298, 0.4053], ["O", "1a", 0.5402, 0.3427, 0.4697], ["O", "1a", 0.5494, 0.0113, 0.1018], ["O", "1a", 0.7475, 0.9305, 0.4293], ["O", "1a", 0.8524, 0.9661, 0.7203], ["Cl", "1a", 0.6253, 0.5113, 0.9138]], "relaxed_in": "r²SCAN", "starting_structure": "a calculated one from the Materials Project"}, "ground_state": {"method": "r²SCAN", "program": "dft", "energy_above_hull_meV_per_atom": 0, "band_gap_eV": 6.08, "magnetic_order": "none"}, "notes_on_the_results": {"notes": ["With 2% less and more volume (steps of 0.02 in ln V), and the shape and atoms relaxed, the pressure changes by +1.73 and −1.56 GPa, which is a bulk modulus of 82.1 GPa. Each 1% of volume changes a by 0.22%, b by 0.40% and c by 0.30%, and the angles too.", "The r²SCAN gap changes by +112 meV when squeezed and by −111 meV when stretched, so dE/d ln V is −5.57 eV and dE/dP is 67.8 meV per GPa.", "The least direct gap changes by +106 meV when squeezed and by −108 meV when stretched, so its dE/d ln V is −5.35 eV and its dE/dP is 65.2 meV per GPa.", "The remaining notes are on the crystal's structure and ground state.", "The crystal's relaxation moved far from the starting structure."]}, "run_times": {"this_property": ["r²SCAN relaxation in a fixed cell, 11 runs (20 atoms, 6×6×6 k-mesh): from 40 s (4 steps) to 96 s (7 steps) on 16 vCPUs, summing to 12 min.", "r²SCAN single point with band energies, 3 runs (20 atoms, 4×4×4 k-mesh, bands at 106 k-points): 16 to 17 s each on 16 vCPUs (AMD EPYC), summing to 50 s.", "Together these used 3.5 vCPU-hours."]}}